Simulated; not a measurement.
{"material": "amorphous Zn₄₆In₃₄Zr₂₀ oxide", "family": "amorphous oxide semiconductors", "design": {"base": "Zn", "second": "In", "second_percent": 34, "third": "Zr", "third_percent": 20, "fourth": null, "fourth_percent": 0}, "nominal_atomic_percent": {"In": 14.35, "O": 57.81, "Zn": 19.41, "Zr": 8.44}, "method": "The learned potential PET-MAD-S 1.6 cooled 6 melts of about 98 atoms (starting temperature 3300 to 4000 K) at 74 to 240 K/ps, with its pressure corrected to DFT's, to 45% of their starting temperature, and then to 300 K in a few ps. r²SCAN+rVV10 then relaxed each glass's atoms and volume at 0 K. Springs kept the hot anions from pairing. So fast a quench leaves more disorder than a real glass has, and the composition may really crystallise or unmix. VASP then calculated the cells in r²SCAN+rVV10 at one k-point, without spin. A cell counts as relaxed if no force is over 0.15 eV/Å. A learned potential proposes how the ions follow a strain or a field, and directions in which it slides are pinned. That can leave one cell's modulus a fifth too high. The moduli are Voigt's averages, an upper bound. Neighbours are counted within 1.32 times the cation's usual distance to its three nearest anions, and their means are over the cations. The mean bond length averages each kind of bond's median. The formation energy is from the elements' crystals and molecules, whose runs had their own cutoff and k-meshes, with no correction. The electrons' responses are plain r²SCAN's. ε∞ is from our DFT code, by perturbation theory on a 3×3×3 mesh, with the cells as VASP had relaxed them. The ions' part of κ is VASP's, with Born charges from a finite field at one k-point. The spectrum is VASP's, of independent electrons on a 3×3×3 mesh, with the empty bands raised by HSE06's shift. Tauc's line is fitted where α is 30,000 to 200,000 per cm, and no gap is given where it ends well below the cells' lowest transitions. The index is at 633 nm, from our DFT code's ε∞, with that spectrum's dispersion.", "check_against_measurements": {"summary": "Against measurements on dense films and bulk glasses of oxides and oxynitrides, this method's mean error, and its root-mean-square error in a change, were: density 1% low and 5% (45 cases); Young's modulus 18% low and 21% (29 cases); index 1% high and 3% (34 cases); dielectric constant κ 3% low and 37% (76 cases); Tauc gap 13% low and 23% (31 cases, and 1 with no value). Over amorphous materials of all sorts, they were 1% high and 2% for 50 bond lengths, and 1% high and 13% for 53 coordination numbers. No formation energy or thermal conductivity was compared. Those cases had ε∞ from VASP's finite field at one k-point, so the index and κ with our DFT code's ε∞ haven't been compared with measurements.", "properties": {"density": {"bar": "met", "least_change_taken_as_resolved": "12%"}, "Young's modulus": {"bar": "missed, with an error in a change of 21% (23% among films), against a bar of 11% and 64% for predicting no change", "least_change_taken_as_resolved": "26%"}, "refractive index": {"bar": "missed, with an error in a change of 4.1% among films, against a bar of 3.5% and 19% for predicting no change", "least_change_taken_as_resolved": "7%"}, "dielectric constant κ": {"bar": "missed, with an error in a change of 37% (45% among films), against a bar of 15% and 90% for predicting no change", "least_change_taken_as_resolved": "57%"}, "mean bond length": {"bar": "missed, with an error in a change of 2.7% among films, against a bar of 2% and 22% for predicting no change", "least_change_taken_as_resolved": "4%"}, "mean coordination number": {"bar": "missed, with an error in a change of 13% (15% among films), against a bar of 10% and 69% for predicting no change", "least_change_taken_as_resolved": "17%"}}}, "density_g_per_cm3": {"mean": 5.963, "standard_error": 0.011, "cells": 6}, "youngs_modulus_gpa": {"mean": 96.224, "standard_error": 4.944, "cells": 6}, "refractive_index": {"mean": 2.118, "standard_error": 0.003, "cells": 4}, "static_dielectric_constant": {"mean": 16.931, "standard_error": 0.899, "cells": 4}, "mean_coordination": {"mean": 5.012, "standard_error": 0.026, "cells": 6}, "mean_bond_length_angstrom": {"mean": 2.079, "standard_error": 0.002, "cells": 6}, "formation_energy_ev_per_atom": {"mean": -2.138, "standard_error": 0.016, "cells": 6}, "reuss_lower_bound_on_youngs_modulus_gpa": 84.274, "neighbours": {"In": {"O": {"number": 5.429, "median_distance_angstrom": 2.152}}, "O": {"In": {"number": 1.341, "median_distance_angstrom": 2.152}, "Zn": {"number": 1.444, "median_distance_angstrom": 1.997}, "Zr": {"number": 0.871, "median_distance_angstrom": 2.104}}, "Zn": {"O": {"number": 4.307, "median_distance_angstrom": 1.997}}, "Zr": {"O": {"number": 5.92, "median_distance_angstrom": 2.104}}}, "notes_on_the_results": {"remarks": ["1 of the 6 melts showed Bragg peaks at first, and ended amorphous only when cooled again, faster.", "HSE06's highest filled and lowest empty levels at Γ, which may be a defect's, lie 3.07, 3.21, 3.09, 2.87 eV apart in the cells. It puts the six levels on each side of the gap 1.20 eV further apart, on average, than r²SCAN does.", "No Tauc gap is given, since the fitted line ends below the cells' lowest transitions.", "The cells' own indices are 2.120, 2.118, 2.110, 2.124, and those cells' mean density is 5.968 g/cm³."]}, "run_times": ["r²SCAN response to a field in our DFT code, 4 runs (97 to 100 atoms): 26 to 28 s each on one H100."]}